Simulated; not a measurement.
{"material": "amorphous Hf₀.₉Si₀.₁O₂ on monolayer MoSe₂", "family": "amorphous insulators on monolayer channels", "design": {"channel": "MoSe2", "host": "Hf", "guest": "Si", "share": 0.1, "nitrogen": 0}, "what": "one periodic stack of amorphous Hf₀.₉Si₀.₁O₂ and monolayer MoSe₂, with two interfaces", "formula": "Hf36Mo12H8O84Se24Si4", "method": "A stack is periodic, with one perfect trigonal prismatic sheet of 12 formula units between the two faces of a film of the insulator. The film was melted and quenched alone by the learned potential PET-MAD, with every mass set to 25 u, and four hydrogens on each face, which extra anions balance (two H₂O in an oxide). Restraints kept it within 21 Å, the anions apart, and each hydrogen on an anion near its face. That potential, with D3's dispersion, laid the sheet on the film and set the stack's height. Then r²SCAN+rVV10 relaxed its atoms for up to about eight steps at Γ, and r²SCAN at one other k-point lined up the sheet and the film's middle by the potentials at their atoms. The insulator's edges are medians over 6 cells of the glass alone, which PET-MAD quenched and r²SCAN relaxed. They are from PBE0 with 1/ε∞ of exact exchange, in one snapshot of PET-MAD's zero-point and 300 K vibrations. The sheet is cut from the 2H crystal, as r²SCAN+rVV10 relaxes that. Its edges are the free sheet's in HSE06, each moved as spin–orbit coupling moves r²SCAN's. The code is our DFT code, but for the crystal, the spin–orbit shifts and the glass's ε∞, which are VASP's.", "check_against_measurements": {"summary": "This method failed its check, against 20 barriers for holes by photoemission on MoS₂ and WS₂ of one or more layers. A change of insulator was 1.31 eV off (root mean square), where 0.5 was allowed and predicting no change gives 1.28. The values were 1.0 eV off, and the worst, one each of TiO₂ and ZnO, 2.5 eV. Three changes of channel on silica were 0.95 eV off, against 0.57. Six conduction edges by internal photoemission were from 0.4 eV too low to 1.4 eV too high. These figures are from before hydrogen was tethered to the anions in the melt. The channel's gap, which the barrier for electrons subtracts, is unchecked, as are the density, the permittivity and the bonds.", "properties": {}}, "caveats": ["The barriers rest on the dipoles of the film's faces, which the potential and the assumed amount of hydrogen set, and the standard errors leave that out. The potential feels no long-range field, and nothing keeps a film unpolarised. So a stack's barriers are for the film's middle, between faces whose own can differ by 2 eV. An insulator that is grown on a sheet may meet it quite differently, and its screening of the sheet's gap isn't included.", "A stack has a gap if r²SCAN gives it over 0.3 eV at its one k-point. The others are averaged in, and the mean is unsound if they are the majority.", "By our own rule, a cell is partly crystallised if its cations' strongest Bragg peak is over half a perfect crystal's. Glassy ones have 0.15 to 0.4 of it, and some lie between.", "The hybrid's gaps of these glasses can miss those of real films by about 2 eV either way. Silica's is 9.9 eV against a measured 8.9 (Afanas'ev and Stesmans, 2000).", "The quick quench leaves defects in some films, such as molecules of water, or silicon with under four anions."], "this_stack": {"electron_barrier_ev": 1.835, "hole_barrier_ev": 2.849, "r2scan_gap_at_one_k_point_ev": 1.991}, "mean_of_all_stacks": {"electron_barrier_ev": 2.058, "hole_barrier_ev": 2.623, "percent_with_a_gap": 100.0}, "partly_crystallised": false, "strongest_bragg_peak_of_the_cations": 0.275, "closest_pair_across_without_hydrogen": {"atoms": "Se–O", "angstrom": 2.99}, "hydrogens_on_no_anion": 0, "oxygens_with_two_or_more_hydrogens": 0, "silicons_with_under_four_anions": 0, "quench_ps": 13.8, "structure_from_learned_potential": {"lattice_angstrom": [[11.46, 0.0, 0.0], [-5.73, 9.924, 0.0], [0.0, 0.0, 24.489]], "sites_fractional": [["Mo", 0.18, 0.694, 0.0658], ["Se", 0.8487, 0.3643, 0.9965], ["Se", 0.8471, 0.3615, 0.1317], ["Mo", 0.3474, 0.0273, 0.0642], ["Se", 0.0148, 0.6945, 0.997], ["Se", 0.013, 0.6949, 0.1328], ["Mo", 0.1827, 0.1961, 0.0639], ["Se", 0.8482, 0.8605, 0.9958], ["Se", 0.8477, 0.8627, 0.1313], ["Mo", 0.3471, 0.5293, 0.0649], ["Se", 0.017, 0.1978, 0.9968], ["Se", 0.0125, 0.195, 0.1297], ["Mo", 0.514, 0.8609, 0.0641], ["Se", 0.1822, 0.5315, 0.9973], ["Se", 0.1801, 0.5273, 0.133], ["Mo", 0.5147, 0.3634, 0.064], ["Se", 0.1805, 0.0265, 0.997], ["Se", 0.1816, 0.029, 0.1313], ["Mo", 0.6814, 0.695, 0.0639], ["Se", 0.3483, 0.365, 0.997], ["Se", 0.3482, 0.3623, 0.1316], ["Mo", 0.8474, 0.0273, 0.0628], ["Se", 0.514, 0.6945, 0.9966], ["Se", 0.5154, 0.6958, 0.1319], ["Mo", 0.682, 0.1959, 0.0634], ["Se", 0.3454, 0.8584, 0.9978], ["Se", 0.3488, 0.8624, 0.1324], ["Mo", 0.848, 0.5291, 0.0645], ["Se", 0.5137, 0.1961, 0.9967], ["Se", 0.5153, 0.1958, 0.1311], ["Mo", 0.0141, 0.8606, 0.0645], ["Se", 0.6816, 0.5288, 0.9962], ["Se", 0.6807, 0.5287, 0.1318], ["Mo", 0.0154, 0.3649, 0.0641], ["Se", 0.6802, 0.028, 0.9955], ["Se", 0.6822, 0.0291, 0.1308], ["Hf", 0.9979, 0.5908, 0.4775], ["O", 0.0192, 0.6481, 0.3126], ["O", 0.9614, 0.1311, 0.8724], ["Hf", 0.5725, 0.3544, 0.5923], ["Hf", 0.5548, 0.7656, 0.8245], ["O", 0.4228, 0.241, 0.3024], ["Hf", 0.2416, 0.5667, 0.8121], ["Hf", 0.8091, 0.1349, 0.8369], ["O", 0.3412, 0.6912, 0.2676], ["O", 0.3454, 0.5183, 0.3796], ["Hf", 0.5696, 0.5262, 0.7128], ["O", 0.2818, 0.6763, 0.6275], ["Hf", 0.9362, 0.0612, 0.6492], ["O", 0.4847, 0.5296, 0.2977], ["O", 0.4083, 0.8961, 0.5165], ["O", 0.3761, 0.4922, 0.696], ["Hf", 0.7257, 0.6963, 0.5991], ["O", 0.9686, 0.7446, 0.7699], ["O", 0.4423, 0.0667, 0.6104], ["O", 0.4013, 0.3945, 0.4557], ["O", 0.9608, 0.4935, 0.402], ["O", 0.1963, 0.8759, 0.624], ["O", 0.5885, 0.686, 0.6544], ["O", 0.1323, 0.7878, 0.4218], ["O", 0.0666, 0.3127, 0.4174], ["O", 0.6648, 0.5093, 0.648], ["O", 0.7129, 0.1976, 0.4322], ["O", 0.409, 0.2807, 0.6325], ["O", 0.9335, 0.9451, 0.7076], ["O", 0.7094, 0.7663, 0.5188], ["O", 0.1855, 0.3513, 0.5223], ["O", 0.6373, 0.9622, 0.8339], ["O", 0.1895, 0.6065, 0.4577], ["O", 0.7907, 0.9059, 0.6026], ["O", 0.3365, 0.0706, 0.7726], ["Hf", 0.4654, 0.1236, 0.3543], ["Si", 0.9101, 0.5084, 0.3396], ["O", 0.0692, 0.2506, 0.6803], ["O", 0.7011, 0.2886, 0.611], ["Si", 0.0248, 0.6394, 0.7607], ["O", 0.6289, 0.8155, 0.3335], ["O", 0.8594, 0.2078, 0.7642], ["O", 0.8979, 0.6983, 0.6085], ["O", 0.1305, 0.6586, 0.8086], ["Si", 0.4729, 0.2098, 0.7561], ["O", 0.9738, 0.4461, 0.6331], ["O", 0.5076, 0.8962, 0.6506], ["Hf", 0.7527, 0.4032, 0.8192], ["Hf", 0.0455, 0.6633, 0.6215], ["O", 0.9116, 0.9039, 0.8165], ["O", 0.9379, 0.1599, 0.5649], ["Si", 0.7786, 0.6168, 0.3978], ["O", 0.1812, 0.1279, 0.453], ["O", 0.2, 0.109, 0.6983], ["O", 0.2854, 0.1531, 0.5437], ["O", 0.1018, 0.9082, 0.263], ["O", 0.9123, 0.4112, 0.5146], ["Hf", 0.613, 0.1041, 0.6522], ["Hf", 0.4274, 0.3923, 0.362], ["O", 0.3867, 0.6687, 0.8651], ["Hf", 0.8863, 0.2867, 0.3923], ["O", 0.1587, 0.9256, 0.8419], ["Hf", 0.0457, 0.1242, 0.3992], ["Hf", 0.2515, 0.4693, 0.4573], ["Hf", 0.4379, 0.6793, 0.3289], ["O", 0.0882, 0.6704, 0.7009], ["O", 0.9393, 0.042, 0.4757], ["O", 0.8583, 0.0984, 0.3723], ["Hf", 0.0716, 0.8293, 0.3466], ["O", 0.8858, 0.7632, 0.3757], ["O", 0.6731, 0.7241, 0.8687], ["Hf", 0.1603, 0.2554, 0.8598], ["O", 0.5942, 0.0677, 0.3334], ["O", 0.6223, 0.5852, 0.4031], ["O", 0.1441, 0.4457, 0.7433], ["O", 0.6911, 0.5087, 0.7687], ["Hf", 0.3816, 0.207, 0.4704], ["O", 0.4224, 0.6296, 0.4872], ["Hf", 0.3509, 0.8595, 0.5952], ["Hf", 0.2163, 0.1158, 0.2931], ["O", 0.1281, 0.1547, 0.7898], ["Hf", 0.0738, 0.9678, 0.7603], ["Hf", 0.7769, 0.972, 0.525], ["O", 0.7919, 0.283, 0.8657], ["O", 0.2877, 0.4045, 0.8082], ["O", 0.2779, 0.9879, 0.3395], ["O", 0.1099, 0.6937, 0.543], ["O", 0.7686, 0.507, 0.3518], ["O", 0.4426, 0.005, 0.8911], ["O", 0.6314, 0.6922, 0.7639], ["O", 0.2315, 0.2488, 0.3556], ["Hf", 0.1069, 0.1581, 0.528], ["Hf", 0.5673, 0.5941, 0.4815], ["O", 0.425, 0.8114, 0.3858], ["Hf", 0.4209, 0.6887, 0.6798], ["O", 0.6898, 0.0894, 0.5554], ["O", 0.1718, 0.203, 0.2373], ["O", 0.9092, 0.4736, 0.7611], ["Hf", 0.5814, 0.0924, 0.4906], ["Hf", 0.3074, 0.8068, 0.4454], ["O", 0.436, 0.3246, 0.7385], ["O", 0.1156, 0.4158, 0.8707], ["O", 0.8122, 0.5622, 0.862], ["Hf", 0.8706, 0.2942, 0.5788], ["O", 0.5994, 0.5191, 0.5499], ["O", 0.8279, 0.5992, 0.4585], ["Hf", 0.2374, 0.3116, 0.7302], ["O", 0.5474, 0.2441, 0.5168], ["O", 0.5023, 0.2847, 0.4007], ["O", 0.8776, 0.3608, 0.3189], ["O", 0.2834, 0.1967, 0.8891], ["O", 0.5679, 0.1832, 0.7148], ["Hf", 0.7817, 0.6914, 0.8154], ["O", 0.4135, 0.0444, 0.4374], ["O", 0.0769, 0.0559, 0.6003], ["O", 0.0528, 0.0037, 0.3436], ["O", 0.6461, 0.9523, 0.4622], ["Hf", 0.9667, 0.3472, 0.7091], ["Hf", 0.655, 0.9666, 0.3777], ["O", 0.5447, 0.2496, 0.8171], ["Hf", 0.2635, 0.0858, 0.6249], ["Hf", 0.348, 0.0834, 0.8552], ["O", 0.399, 0.708, 0.7592], ["O", 0.8165, 0.1649, 0.6568], ["H", 0.5439, 0.5393, 0.2681], ["H", 0.1228, 0.2169, 0.2087], ["H", 0.1241, 0.8655, 0.2342], ["H", 0.3235, 0.7295, 0.2362], ["H", 0.0338, 0.4046, 0.8868], ["H", 0.9211, 0.9662, 0.8456], ["H", 0.144, 0.8344, 0.8411], ["H", 0.5071, 0.9827, 0.8754]]}, "structure_after_r2scan": {"lattice_angstrom": [[11.46, 0.0, 0.0], [-5.73, 9.924, 0.0], [0.0, 0.0, 24.489]], "sites_fractional": [["Mo", 0.1094, 0.7017, 0.064], ["Se", 0.7764, 0.3676, 0.9964], ["Se", 0.7764, 0.3688, 0.1327], ["Mo", 0.2764, 0.0333, 0.0628], ["Se", 0.9422, 0.7001, 0.9956], ["Se", 0.9426, 0.7016, 0.1317], ["Mo", 0.1101, 0.2011, 0.0625], ["Se", 0.7764, 0.8692, 0.9955], ["Se", 0.776, 0.8654, 0.1318], ["Mo", 0.2763, 0.5348, 0.062], ["Se", 0.9411, 0.2024, 0.9969], ["Se", 0.946, 0.2021, 0.1321], ["Mo", 0.4433, 0.8675, 0.0635], ["Se", 0.107, 0.5348, 0.9959], ["Se", 0.1124, 0.5362, 0.1316], ["Mo", 0.4428, 0.3671, 0.0618], ["Se", 0.1088, 0.0327, 0.9948], ["Se", 0.1096, 0.0335, 0.1297], ["Mo", 0.6096, 0.7009, 0.0629], ["Se", 0.2753, 0.3672, 0.9934], ["Se", 0.2777, 0.3691, 0.1294], ["Mo", 0.7776, 0.0341, 0.0651], ["Se", 0.4441, 0.7025, 0.9948], ["Se", 0.4424, 0.6997, 0.1308], ["Mo", 0.6114, 0.2011, 0.0647], ["Se", 0.2754, 0.8654, 0.9955], ["Se", 0.2772, 0.8683, 0.1315], ["Mo", 0.7757, 0.534, 0.0638], ["Se", 0.4467, 0.1996, 0.9959], ["Se", 0.4417, 0.2012, 0.1309], ["Mo", 0.9421, 0.867, 0.063], ["Se", 0.6108, 0.5349, 0.9946], ["Se", 0.6072, 0.533, 0.1307], ["Mo", 0.943, 0.3689, 0.0649], ["Se", 0.6132, 0.0351, 0.9972], ["Se", 0.6094, 0.033, 0.1324], ["Hf", 0.0184, 0.5906, 0.4768], ["O", 0.0489, 0.6442, 0.3128], ["O", 0.9929, 0.1409, 0.8751], ["Hf", 0.5938, 0.352, 0.5921], ["Hf", 0.5817, 0.7712, 0.8217], ["O", 0.4377, 0.2387, 0.3013], ["Hf", 0.2685, 0.5708, 0.811], ["Hf", 0.8388, 0.1395, 0.8386], ["O", 0.3288, 0.6879, 0.275], ["O", 0.365, 0.5177, 0.3815], ["Hf", 0.593, 0.5258, 0.712], ["O", 0.3004, 0.6742, 0.6261], ["Hf", 0.9565, 0.0584, 0.6505], ["O", 0.4843, 0.5214, 0.2951], ["O", 0.4297, 0.8946, 0.5162], ["O", 0.399, 0.491, 0.6953], ["Hf", 0.747, 0.6932, 0.597], ["O", 0.9937, 0.7469, 0.7701], ["O", 0.4636, 0.065, 0.6107], ["O", 0.4206, 0.3907, 0.4554], ["O", 0.9833, 0.4898, 0.4024], ["O", 0.2169, 0.8739, 0.6235], ["O", 0.609, 0.6829, 0.6518], ["O", 0.1488, 0.7845, 0.4212], ["O", 0.0857, 0.3082, 0.4197], ["O", 0.6869, 0.5074, 0.6471], ["O", 0.7389, 0.2031, 0.4356], ["O", 0.4298, 0.2791, 0.6316], ["O", 0.9576, 0.9472, 0.7096], ["O", 0.7281, 0.7634, 0.5174], ["O", 0.2065, 0.3475, 0.5238], ["O", 0.6662, 0.9673, 0.8343], ["O", 0.2109, 0.605, 0.4582], ["O", 0.8157, 0.9026, 0.6018], ["O", 0.3571, 0.0705, 0.7735], ["Hf", 0.4824, 0.1221, 0.3532], ["Si", 0.9369, 0.5041, 0.339], ["O", 0.0905, 0.2487, 0.6807], ["O", 0.7218, 0.2852, 0.6106], ["Si", 0.0487, 0.641, 0.76], ["O", 0.6364, 0.8087, 0.3302], ["O", 0.8885, 0.2098, 0.7654], ["O", 0.9185, 0.6916, 0.6053], ["O", 0.1559, 0.6608, 0.8071], ["Si", 0.4942, 0.2084, 0.7562], ["O", 0.9961, 0.4437, 0.6328], ["O", 0.5291, 0.8934, 0.6494], ["Hf", 0.776, 0.4042, 0.819], ["Hf", 0.0681, 0.66, 0.6199], ["O", 0.9356, 0.9066, 0.8177], ["O", 0.9568, 0.157, 0.564], ["Si", 0.7973, 0.6091, 0.3945], ["O", 0.2003, 0.1241, 0.4532], ["O", 0.2233, 0.1083, 0.6985], ["O", 0.3037, 0.1471, 0.5434], ["O", 0.1421, 0.911, 0.2613], ["O", 0.9347, 0.414, 0.5162], ["Hf", 0.634, 0.1013, 0.6521], ["Hf", 0.4433, 0.3898, 0.361], ["O", 0.4151, 0.6754, 0.8623], ["Hf", 0.9069, 0.2817, 0.3929], ["O", 0.183, 0.9328, 0.8436], ["Hf", 0.0643, 0.1199, 0.3999], ["Hf", 0.2727, 0.4674, 0.4595], ["Hf", 0.4436, 0.6729, 0.3288], ["O", 0.1086, 0.6704, 0.6994], ["O", 0.9581, 0.0356, 0.4761], ["O", 0.8757, 0.0927, 0.3735], ["Hf", 0.0927, 0.8259, 0.3455], ["O", 0.9037, 0.755, 0.3713], ["O", 0.6945, 0.7242, 0.8663], ["Hf", 0.1902, 0.2633, 0.8612], ["O", 0.6156, 0.0687, 0.3361], ["O", 0.6405, 0.5767, 0.3998], ["O", 0.169, 0.4481, 0.7419], ["O", 0.7135, 0.5072, 0.7676], ["Hf", 0.4002, 0.2029, 0.47], ["O", 0.445, 0.6228, 0.4896], ["Hf", 0.372, 0.8589, 0.5948], ["Hf", 0.2311, 0.1133, 0.2926], ["O", 0.1542, 0.1589, 0.7908], ["Hf", 0.1011, 0.9726, 0.7625], ["Hf", 0.7962, 0.9687, 0.5249], ["O", 0.8168, 0.2857, 0.8658], ["O", 0.3136, 0.4089, 0.8071], ["O", 0.2938, 0.9874, 0.3412], ["O", 0.135, 0.698, 0.5409], ["O", 0.7933, 0.5, 0.3498], ["O", 0.4653, 0.0077, 0.8933], ["O", 0.6578, 0.6948, 0.7612], ["O", 0.2475, 0.2463, 0.3561], ["Hf", 0.1264, 0.1541, 0.5283], ["Hf", 0.59, 0.5887, 0.48], ["O", 0.4426, 0.8072, 0.3879], ["Hf", 0.4411, 0.6849, 0.6776], ["O", 0.7081, 0.0853, 0.556], ["O", 0.1652, 0.1902, 0.2405], ["O", 0.9328, 0.4753, 0.7609], ["Hf", 0.6025, 0.0911, 0.4907], ["Hf", 0.3246, 0.8059, 0.4463], ["O", 0.4587, 0.324, 0.7382], ["O", 0.146, 0.424, 0.8707], ["O", 0.834, 0.5629, 0.8611], ["Hf", 0.8919, 0.2925, 0.5791], ["O", 0.6223, 0.5154, 0.5484], ["O", 0.8462, 0.5957, 0.456], ["Hf", 0.2605, 0.3117, 0.7302], ["O", 0.5649, 0.2406, 0.5168], ["O", 0.5185, 0.2814, 0.3995], ["O", 0.9063, 0.357, 0.3187], ["O", 0.3117, 0.2035, 0.89], ["O", 0.5891, 0.1809, 0.715], ["Hf", 0.8043, 0.6921, 0.8143], ["O", 0.4342, 0.0431, 0.4369], ["O", 0.0989, 0.0573, 0.6016], ["O", 0.07, 0.9988, 0.3442], ["O", 0.6679, 0.9525, 0.4612], ["Hf", 0.991, 0.348, 0.7095], ["Hf", 0.6711, 0.9588, 0.3765], ["O", 0.5665, 0.2492, 0.8172], ["Hf", 0.2839, 0.0835, 0.6249], ["Hf", 0.375, 0.0889, 0.8568], ["O", 0.4245, 0.7103, 0.7564], ["O", 0.8372, 0.1621, 0.6573], ["H", 0.5263, 0.5216, 0.2611], ["H", 0.1092, 0.2135, 0.2196], ["H", 0.0791, 0.8798, 0.2313], ["H", 0.2384, 0.67, 0.269], ["H", 0.0698, 0.4171, 0.8904], ["H", 0.9464, 0.9644, 0.8487], ["H", 0.1632, 0.84, 0.8454], ["H", 0.5308, 0.9849, 0.8792]]}, "definitions": "The barrier for holes is the channel's valence edge less the insulator's, and that for electrons is the insulator's conduction edge less the channel's. By our own rule, the glass's valence edge passes over one filled level for every 20 anions, which in oxides usually puts it 0.2 to 0.7 eV under the highest, and with nitrogen can put it further. Its conduction edge passes over up to as many empty levels that are spread over fewer than ten atoms.", "run_times": ["r²SCAN and HSE06 on the channel in our DFT code, 2 runs (3 to 12 atoms): 10 to 58 s each on 16 vCPUs (AMD EPYC).", "melt, quench and vibrations of the glass with PET-MAD, 6 runs (99 atoms): 1,576 to 2,757 s each on 4 vCPUs (AMD EPYC).", "r²SCAN relaxation of the glass in our DFT code, 6 runs (99 atoms): 158 to 299 s each on 16 vCPUs (AMD EPYC, Intel Xeon).", "levels of the glass in our DFT code, once with HSE06 and twice with dielectric-dependent PBE0, 6 runs (99 atoms): 419 to 753 s each on 16 vCPUs (AMD EPYC, Intel Xeon).", "melt and quench of the film with PET-MAD, 16 runs (132 atoms): 830 to 1,833 s each on 4 vCPUs (AMD EPYC, Intel Xeon).", "relaxation of the sheet on the film with PET-MAD and D3, 16 runs (168 atoms): 547 to 897 s each on 4 vCPUs (AMD EPYC).", "r²SCAN+rVV10 relaxation of the stack in our DFT code, 16 runs (168 atoms): 97 to 411 s each on 16 vCPUs (AMD EPYC, Intel Xeon)."]}